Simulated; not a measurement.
{"formula": "Ba2Fe2O5", "space_group": "P4/mmm", "property": "Bader charges", "method": {"name": "r²SCAN+U (U = 2.5 eV on Fe), with Bader's analysis of the density", "program": "our DFT code", "known_error": "In our tests on over 100 crystals, our DFT code's and VASP's mean charges of an element differed by 0.01 e in the median, and by about 0.3 e at most, in perchlorates, where our DFT code's match a calculation with all the electrons."}, "notes": ["A Bader charge is not an oxidation state: in a salt it's usually smaller, and in an alloy it also counts how the atoms share the space.", "Our own script averages the atoms' charges, and gives any maximum of the density on a bond between two like atoms of a non-metal or metalloid to those atoms.", "The remaining notes are on the crystal's structure and ground state.", "In our tests on oxides, the gap in r²SCAN with a U missed measured ones by 0.5 eV on average, and was about as often too wide as too narrow.", "r²SCAN+U can choose the wrong magnetic order, or give one to a crystal that really has none."], "caution": "The crystal's structure or ground state is in some doubt; see the notes after the results.", "values": {"mean_charges_e": {"Ba": 1.55, "Fe": 1.78, "O": -1.33}, "mean_basin_volumes_Å3": {"Ba": 22.0, "Fe": 9.3, "O": 13.3}}, "structure": {"cell": {"a": 3.983, "c": 8.133}, "sites": [["Ba", "1a", 0, 0, 0], ["Ba", "1b", 0, 0, 0.5], ["Fe", "2h", 0.5, 0.5, 0.2322], ["O", "1c", 0.5, 0.5, 0], ["O", "4i", 0, 0.5, 0.2706]], "relaxed_in": "r²SCAN+U (U = 2.5 eV on Fe)", "starting_structure": "a calculated one from the Materials Project"}, "ground_state": {"method": "r²SCAN+U", "program": "our DFT code", "energy_above_hull_meV_per_atom": 44, "magnetic_order": "antiferromagnetic"}, "notes_on_the_results": {"notes": ["The remaining notes are on the crystal's structure and ground state.", "The crystal lies 44 meV per atom above another structure of this formula, one from the Materials Project in space group P2_1/c."]}, "run_times": {"this_property": ["Our DFT code, r²SCAN+U single point with Bader charges (18 atoms, 150 k-points, spin-polarised): 56 s on 4 vCPUs (AMD EPYC)."]}}